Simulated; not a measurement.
{"formula": "MnBC5O5Cl2", "space_group": "Fdd2", "property": "electric field gradients and quadrupole couplings", "method": {"name": "r²SCAN+U+rVV10 (U = 1.7 eV on Mn)", "program": "dft", "known_error": "In our tests on 74 crystals, none a known magnet or with a U, 83 quadrupole couplings lay typically 10% from the measured ones, but small ones can be far off, and in four salts with nearly degenerate d orbitals Fe's Mössbauer splittings were mostly 1.6 to 3 times too large."}, "notes": ["The gradients are for atoms at rest. Vzz is the tensor's principal value of largest size. A coupling is the size of eQVzz/h, for the isotope's tabulated quadrupole moment Q (Stone, IAEA, INDC(NDS)-0833, 2021). A site's number counts its element's sites in the structure's order.", "The remaining notes are on the crystal's structure and ground state.", "In our tests on oxides, the gap in r²SCAN with a U missed measured ones by 0.5 eV on average, and was about as often too wide as too narrow."], "caution": "Some of these results are doubtful; see the notes after them.", "structure": {"cell": {"a": 6.55, "b": 23.412, "c": 11.868}, "sites": [["Mn", "8a", 0, 0, 0], ["B", "8a", 0, 0, 0.1766], ["C", "8a", 0, 0, 0.8453], ["C", "16b", 0.0016, 0.2152, 0.2702], ["C", "16b", 0.1231, 0.071, 0.0064], ["O", "8a", 0, 0, 0.7492], ["O", "16b", 0.0549, 0.3652, 0.2621], ["O", "16b", 0.1004, 0.0572, 0.538], ["Cl", "16b", 0.0208, 0.4371, 0.7594]], "relaxed_in": "r²SCAN+U+rVV10 (U = 1.7 eV on Mn)", "starting_structure": "a measured one from the Crystallography Open Database"}, "values": {"sites": {"Mn": {"Vzz_1e21_V_per_m2": -4.58, "asymmetry": 0.42, "isotope": "55Mn", "quadrupole_coupling_size_MHz": 36.6, "highest_NQR_line_MHz": 10.6}, "B": {"Vzz_1e21_V_per_m2": 2.91, "asymmetry": 0.58, "isotope": "11B", "quadrupole_coupling_size_MHz": 2.85, "highest_NQR_line_MHz": 1.5}, "C1": {"Vzz_1e21_V_per_m2": -7.06, "asymmetry": 0.02}, "C2": {"Vzz_1e21_V_per_m2": -6.97, "asymmetry": 0.08}, "C3": {"Vzz_1e21_V_per_m2": -7.14, "asymmetry": 0.05}, "O1": {"Vzz_1e21_V_per_m2": -2.18, "asymmetry": 0.15, "isotope": "17O", "quadrupole_coupling_size_MHz": 1.35, "highest_NQR_line_MHz": 0.403}, "O2": {"Vzz_1e21_V_per_m2": -2.33, "asymmetry": 0.42, "isotope": "17O", "quadrupole_coupling_size_MHz": 1.44, "highest_NQR_line_MHz": 0.419}, "O3": {"Vzz_1e21_V_per_m2": 2.03, "asymmetry": 0.92, "isotope": "17O", "quadrupole_coupling_size_MHz": 1.26, "highest_NQR_line_MHz": 0.337}, "Cl": {"Vzz_1e21_V_per_m2": 18.9, "asymmetry": 0.63, "Vzz_axis": "towards a neighbouring B", "isotope": "35Cl", "quadrupole_coupling_size_MHz": 37.3, "highest_NQR_line_MHz": 19.9}}}, "ground_state": {"method": "r²SCAN+U+rVV10", "program": "dft", "energy_above_hull_meV_per_atom": 664, "magnetic_order": "none"}, "notes_on_the_results": {"notes": ["By Löwdin's projections, Cl's p orbital along the axis of Vzz holds 1.49 electrons, and the two across it 1.87 each on average. These counts move charge from anions to cations, so they compare only between sites with like neighbours, and to about 0.03 electron. In our tests such counts followed large changes of a gradient, but not always those of about 10%.", "Where the asymmetry is near 1, Vzz's sign and axis say little.", "The remaining notes are on the crystal's structure and ground state.", "Its volume ends 6% smaller than in the measured structure from which it began. The calculation leaves out thermal and zero-point expansion."]}, "run_times": {"this_property": ["r²SCAN+U+rVV10 single point with electric field gradients (28 atoms, 96 k-points): 47 s on 16 vCPUs (Intel Xeon).", "r²SCAN+U+rVV10 single point (28 atoms, 96 k-points): 50 s on 16 vCPUs (AMD EPYC).", "Together these used 26 vCPU-minutes."]}}